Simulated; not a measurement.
{"formula": "Rb2TcBrCl5", "space_group": "I4mm", "property": "magnetocrystalline anisotropy and orbital moments", "method": {"name": "r²SCAN with spin–orbit coupling, in the projected form, by second variation", "program": "dft", "known_error": "On insulators with first-row d³ or high-spin d⁵ ions in our tests, it missed the measured anisotropy by up to 0.35 meV per magnetic atom. On eight of those in the DFT code, second variation missed by up to 0.13 meV, which was half of that crystal's measured value, and gave the wrong sign for one with a tiny anisotropy. r²SCAN has no unique form for spins that can tilt. On 60 random magnets with small cells, in the DFT code but with older PAW data and coarser k-meshes, the spin–orbit part in its multicollinear form, which we trust less, differed from the projected form's by a median of 21%, and had the other sign for 6. In the projected form, second variation came within 10% of self-consistent runs for 56 of the 58 of those that had both."}, "notes": ["With 4d and 5d ions we have set three insulators against measurements, whose sizes are uncertain by a factor of two or three. For SrRu₂O₆ and NaOsO₃ r²SCAN gave the measured easy axis, but a smaller size, by up to about five times, or fifteen with canting left out. For (NH₄)₂ReF₆, with rubidium standing in for its ammonium, it gave about twice the size that a powder's susceptibility suggests, and the other sign.", "The anisotropy is for 0 K, and includes the dipolar energy. We haven't tested the orbital moments against measurements.", "An element's sites are numbered as they come in the structure.", "The remaining notes are on the crystal's structure and ground state.", "Without a U, the gap in r²SCAN+rVV10 of a compound with moments on an open d shell can be several times too narrow.", "r²SCAN+rVV10 can choose the wrong magnetic order, or give one to a crystal that really has none."], "structure": {"cell": {"a": 7.058, "c": 9.954}, "sites": [["Rb", "4b", 0, 0.5, 0], ["Tc", "2a", 0, 0, 0.2509], ["Br", "2a", 0, 0, -0.0012], ["Cl", "2a", 0, 0, 0.4889], ["Cl", "8c", 0.2367, 0.2367, 0.2496]], "relaxed_in": "r²SCAN+rVV10", "starting_structure": "a calculated one from the Alexandria database"}, "values": {"anisotropy_constant_MJ_per_m3": -0.25, "anisotropy_energy_meV_per_magnetic_atom": -0.39, "easy_plane_at_right_angles_to": "c", "direction_is_clear_of_the_known_error": true, "orbital_moments_μB": {"spins along c": {"Tc": -0.023, "Br": 0.005, "Cl1": 0.0, "Cl2": 0.005}, "spins along a": {"Tc": -0.005, "Br": 0.004, "Cl1": 0.004, "Cl2": 0.003}}}, "ground_state": {"method": "r²SCAN+rVV10", "program": "dft", "energy_above_hull_meV_per_atom": 4, "magnetic_order": "antiferromagnetic"}, "notes_on_the_results": {"notes": ["In the calculated order, spins are opposed in 2/3 of the Tc–Tc pairs at 7.05 Å and in none at 9.95 Å. The real crystal's pattern can be another.", "Spin–orbit coupling is added to the collinear state by second variation. In r²SCAN the spin moments within atomic spheres are Tc ±2.07, Cl1 ±0.04, Cl2 ±0.05 μB. Without spin–orbit coupling, and on a rough k-mesh, the gap is about 2.0 eV.", "The spins lie in the plane at right angles to c. Along c they cost 0.391 meV per magnetic atom more, so K = −0.253 MJ/m³.", "In meV per magnetic atom, the energy along a less that along c is made of −0.384 from spin–orbit coupling in second variation and −0.008 from the dipolar fields between the atoms (without a sample's shape). Half the change in each element's spin–orbit energy is Rb +0.003, Tc −0.061, Br −0.334, Cl +0.047. That splits what two elements cause together equally between them, and would add up to the first part if second order were exact.", "Orbital moments are means over a site's atoms, projected on orthogonalised (Löwdin) atomic orbitals, in second variation, and positive where parallel to the atom's spin.", "The dipolar part is summed over the spin density of the run without spin–orbit coupling. It leaves out each atom's field on itself, taking an atom to be all the points that lie nearest to it. With touching spheres as the atoms, it would be −0.007 meV per magnetic atom, in place of −0.008.", "In its projected form, r²SCAN sees the spin density only along the direction that is being tested, so a tilt of the spins away from that direction has no exchange field.", "The finest k-mesh has 256 points, with a smearing of 0.05 eV. The directions are compared by their free energies at that smearing. The PAW data and the cutoff, of 528 eV, are the defaults of the DFT code."]}, "run_times": {"this_property": ["r²SCAN single point (18 atoms, 32 k-points, spin-polarised): 24 s on 4 vCPUs (Intel Xeon).", "NumPy and SciPy, dipolar sum over the spin density: 18 s on 4 vCPUs (Intel Xeon).", "r²SCAN single point with force-theorem magnetic anisotropy, continued from the converged state, 2 runs (18 atoms, 32 k-points, spin-polarised): 82 s and 3.4 min (256-point k-mesh for the non-self-consistent bands) on 4 vCPUs (Intel Xeon).", "Together these used 22 vCPU-minutes."]}}